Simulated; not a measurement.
{"formula": "Na3CeI4Br2", "space_group": "C2", "property": "effective masses", "method": {"name": "r²SCAN+U without spin–orbit coupling or phonons, as the bare bands' conductivity masses, averaged over each edge's carriers at 300 K", "program": "The DFT code and BoltzTraP2 26.3.1"}, "notes": ["A carrier's mass is the harmonic mean over directions.", "The distance to the next band is the least at one k-point, among the states within 0.1 eV of the edge.", "A density-of-states mass is that of one band with both spins which would hold as many carriers.", "Spin–orbit coupling on its heavy atoms can change the masses markedly.", "The moments are held in their order, which a real crystal may have lost at 300 K. Another order, even of nearly the same energy, can halve or double a heavy mass.", "Values are capped at 50 mₑ. A heavier mass is only rough, and the interpolation's noise can make it far too light.", "These masses can depend strongly on the U, and with the same U two codes differed by a quarter in one of our tests. Real carriers in such a crystal may hop as small polarons, which are left out.", "Coordinates of k are in the reciprocal axes of the conventional cell.", "The remaining notes are on the crystal's structure and ground state.", "In our tests on UO₂, CeO₂ and CeF₃, the gap in r²SCAN+U was about 1 to 3 eV too narrow (against the measured gaps in Chen and Kaltsoyannis, J. Phys. Chem. C 126, 11426, 2022; Lukens et al., Chemical Science, 2023; and Itoh et al., Journal of Luminescence, 2009).", "r²SCAN+U can choose the wrong magnetic order, or give one to a crystal that really has none."], "caution": "Some of these results are doubtful; see the notes after them.", "structure": {"cell": {"a": 7.823, "b": 13.281, "c": 7.824, "beta": 111.05}, "sites": [["Na", "2a", 0, 0, 0], ["Na", "2a", 0, 0.3378, 0], ["Na", "2b", 0, 0.8568, 0.5], ["Ce", "2a", 0, 0.6583, 0], ["I", "4c", 0.2391, 0.6697, 0.7504], ["I", "4c", 0.248, 0.8285, 0.2542], ["Br", "4c", 0.2465, 0.4995, 0.213]], "relaxed_in": "r²SCAN+U (U = 1 eV on Ce)", "starting_structure": "a calculated one, made by putting other elements into a structure from the Materials Project or the Crystallography Open Database and relaxing it with the learned potential PET-OMat"}, "values": {"electron_mass_mₑ": "over 50", "electron_masses_by_direction_mₑ": {"at 3° from [101]": "over 50", "along b": "over 50", "at 3° from [10−1]": "over 50"}, "electron_density_of_states_mass_mₑ": 32, "effective_density_of_conduction_states_at_300_K_per_cm3": 4.5e+21, "conduction_bottom_at": "zone-boundary point k = (0, 1, 0.5)", "distance_to_the_next_conduction_band_of_its_spin_eV": 0.0, "distance_to_the_conduction_bottom_of_the_other_spin_eV": 0.87, "hole_mass_mₑ": "over 50", "hole_masses_by_direction_mₑ": {"at 5° from the normal to the ab plane": "over 50", "at 5° from a": "over 50", "along b": "over 50"}, "hole_density_of_states_mass_mₑ": 22, "effective_density_of_valence_states_at_300_K_per_cm3": 2.6e+21, "valence_top_at": "zone-boundary point k = (0.5, 0.5, 0)", "distance_to_the_next_valence_band_of_its_spin_eV": 0.55, "distance_to_the_valence_top_of_the_other_spin_eV": 0.55}, "ground_state": {"method": "r²SCAN+U", "program": "dft", "energy_above_hull_meV_per_atom": 16, "magnetic_order": "ferromagnetic", "kind_of_order_is_decided_in_this_method": false}, "notes_on_the_results": {"notes": ["Electrons, whose edge lies at the zone-boundary point k = (0, 1, 0.5): 200 mₑ at 3° from [101], 410 along b and 490 at 3° from [10−1], with a harmonic mean of 320. Their density-of-states mass, that of one band with both spins which would hold as many carriers as all their valleys do, is 31.6 mₑ. At the edge's own wavevector, the next band of its spin lies 0.02 eV higher. Among the states within 0.1 eV of the edge, that vertical distance falls to zero. The other spin's edge lies about 0.87 eV higher.", "The valence band comes within 0.02 eV of its top at the zone-boundary point k = (0, 1, 0.5) too.", "Holes, whose edge lies at the zone-boundary point k = (0.5, 0.5, 0): 69000 mₑ at 5° from the normal to the ab plane, 83000 at 5° from a and over 100000 along b, with a harmonic mean of 90000. Their band comes within 0.02 eV of that edge at the zone-boundary point k = (0, 1, 0.5), where the gap counts as direct. Their density-of-states mass, that of one band with both spins which would hold as many carriers as all their valleys do, is 21.9 mₑ. At the edge's own wavevector, the next band of its spin lies 0.80 eV lower. Among the states within 0.1 eV of the edge, that vertical distance falls to about 0.55 eV. The other spin's edge lies about 0.55 eV lower.", "HSE06 puts the conduction bottom at zone-boundary point k = (0.5, 0.5, −0.5), so the electrons' masses may differ from these.", "HSE06 puts the valence top at zone-boundary point k = (0, 1, 0), so the holes' masses may differ from these.", "The gap of these bands, 2.13 eV, is well under HSE06's, 4.28, so their edges may be other states than the real ones, or have other shapes.", "The conduction band may be cerium's 4f, which r²SCAN misplaces.", "The interpolation failed our checks on a uniform k-mesh of 160 points, so these masses are from one of 448, with any finer points near the band edges.", "The remaining notes are on the crystal's structure and ground state.", "The magnetic order is undecided, since the lowest states are too close to rank with confidence. The spins lie 7.7 Å or more apart and hardly couple, so they would be paramagnetic at all but the lowest temperatures."], "on_the_method": {"known_error": "We have no test on magnets or on bands as narrow as its electrons' and holes', whose masses depend strongly on the functional and the U, and whose real carriers often hop as small polarons."}}, "run_times": {"this_property": ["r²SCAN+U single point with band energies, 10 runs (10 atoms, 180 k-points, spin-polarised): from 43 s (bands at 1 k-point) to 4.0 min (bands at 320 k-points) on 16 vCPUs, summing to 24 min.", "BoltzTraP2, band interpolation and Boltzmann transport, 2 runs (10 atoms, 4 bands): 3 s (52 irreducible k-points) and 3 s (129 irreducible k-points) on 4 vCPUs (Intel Xeon).", "Together these used 6.3 vCPU-hours."]}}